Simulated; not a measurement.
{"property": "adsorption energy", "adsorbate": "Hhfac", "adsorbate_name": "hexafluoroacetylacetone (enol)", "adsorbate_formula": "C5H2F6O2", "surface": "θ-TaN(0001), with a full layer of NH in the places of the next N", "series": ["Adsorption of Hhfac on NHx-ended nitrides, changing the nitride"], "definition": "The energy of the slab with one adsorbate, less those of the relaxed clean slab and the free adsorbate, so that a negative one means binding. It has no zero-point, thermal or spin–orbit term.", "method": "Plane-wave PAW DFT, with a dipole correction and Gaussian smearing of 0.2 eV, extrapolated to none. r²SCAN+rVV10 relaxed the slabs at a cutoff of 570 eV with a shifted 2×2 mesh, and their energies are single points with a shifted 3×3 mesh. rev-vdW-DF2 and vdW-DF2 each relaxed the lowest structure and its references again, with no search of its own (so a looser form may be lower in it) and with the slab scaled to its own lattice, at 510 eV (570 for vdW-DF2). The free adsorbate is in a box, at Γ with 0.01 eV of smearing, relaxed from a conformer that the learned potential OrbMol chose. The DFT code's cutoffs are the middle of a smooth edge, and its single points have its search for lower electronic states. The slab's runs have no spin.", "slab": "The slab was cut from the bulk crystal, with 7 atomic layers, and Ta outermost on both sides. The lowest 3 are held at the bulk's places. Its cell has 48 Ta, 48 N and 12 H, and one adsorbate on one side, which is 1.12 per nm².", "search": "The learned potential PET-MAD with D3 and another learned potential proposed poses from 240 starts and 48 further moves. DFT took a few steps in 10 trials, and went on to relax 4. The search was for the whole molecule, and didn't look for its reactions, whose products may lie much lower. Starts were put in contact, so a barrier may lie between the gas and a structure here.", "known_errors": "This sort of face wasn't checked against measurements. On others r²SCAN+rVV10 mostly bound small adsorbates too strongly, with mean errors of 23% for atoms, radicals and CO on bare metals, 31% for other molecules there and 41% on bare conducting compounds. Against the RPA on its own structures, on Cu, Ru, Mo and TiN, r²SCAN+rVV10 bound molecules more strongly by 0.42 eV on average (44%, in 38 cases), and atoms and radicals by 0.45 eV (12%, in 17). rev-vdW-DF2 did so by 21% and 13%. In 70 random cases, two searches that were at least as thorough as this one differed by over 0.05 eV in five (by up to 1.2 eV, or about 50%), and in a sixth only one of them found a minimum with the molecule whole. So a lower structure is missed in a few per cent or more. In 25 cases, 1.3 to 2 times the area moved the energy by 0.02 eV on average (1%), and 0.19 at most. On ten metallic faces two more held layers moved CO's and O's energies by 0.06 eV on average (2%), and by 0.13 at most.", "notes": ["θ-TaN has the structure of WC, and isn't the usual hexagonal phase, ε. Barrier films are mostly cubic or amorphous. The full, ordered layer is an idealised ending."], "adsorption_energy_eV": {"r²SCAN+rVV10": -0.83, "rev-vdW-DF2": -0.71, "vdW-DF2": -0.77}, "agreement": "The 3 functionals agree on the sign. They span 0.12 eV, or 14% of r²SCAN+rVV10's value.", "log10_of_the_desorption_rate_per_s": {"about": "Only an estimate, which takes the binding energy for the barrier. Its prefactor of 1e16 per second is assumed, and could be off by two or three powers of ten. Each 0.1 eV of error in the energy is about another, and r²SCAN+rVV10 mostly binds too strongly, so the true rate is probably higher, and may lie outside the range. A reaction may come first.", "150 °C": {"r²SCAN+rVV10": 6, "range_over_the_functionals": [6, 8]}, "300 °C": {"r²SCAN+rVV10": 9, "range_over_the_functionals": [9, 10]}}, "in_r²SCAN+rVV10": {"geometry": {"about": "A bond here is a distance within 0.4 Å of the sum of two covalent radii, or 0.3 Å with H.", "binding": "No atom of it is within bonding distance of the surface. It accepts 1 hydrogen bond.", "hydrogen_bonds_ang": [{"surface N–H···O": 2.29}], "height_of_its_lowest_F_over_the_outermost_N_ang": 2.83, "its_most_changed_bonds_free_and_adsorbed_ang": {"C–O": [[1.233, 1.253], [1.307, 1.322]], "C–F": [[1.324, 1.337], [1.337, 1.344], [1.345, 1.351], [1.338, 1.343]], "C–C": [[1.541, 1.531], [1.518, 1.508], [1.428, 1.42], [1.363, 1.369]]}, "largest_move_in_the_slab_but_for_H_ang": {"N": 0.02}, "shortest_distance_to_its_periodic_images_ang": 3.43}, "parts_of_the_energy_eV": {"straining_the_slab": 0.01, "straining_the_adsorbate": 0.06, "between_its_periodic_images_without_the_slab": -0.03, "joining_the_two_in_those_shapes": -0.87}, "rVV10's_term_within_the_whole_eV": -0.54, "bader_charges_e": {"net_on_the_adsorbate's_atoms": -0.3, "at_its_closest_bonds_before_and_after": {"surface H (which had bonds to 1 N)": [0.35, 0.39], "adsorbate O (which had bonds to 1 C)": [-1.15, -1.16]}}, "dipole_of_the_free_adsorbate_debye": 0.79, "work_function_clean_and_covered_eV": [2.97, 4.0], "other_relaxed_structures": [{"binding": "No atom of it is within bonding distance of the surface, and it has no ordinary hydrogen bond.", "energy_from_the_same_zero_eV": -0.77}], "structure": {"about": "In Å, from the slab's nearest atom, with z along the outward normal.", "cell_ang": [[10.15, 0.0, 0.0], [-5.075, 8.79, 0.0], [0.0, 0.0, 32.0]], "adsorbate": ["O -1.36 -1.46 2.02", "C -0.45 -2.30 2.22", "C -0.66 -3.70 2.34", "C -1.95 -4.16 2.32", "O -3.01 -3.38 2.17", "C -2.30 -5.61 2.56", "F -1.26 -6.41 2.28", "F -3.35 -6.00 1.82", "F -2.63 -5.81 3.85", "C 0.96 -1.77 2.46", "F 1.91 -2.63 2.01", "F 1.17 -0.59 1.87", "F 1.18 -1.61 3.78", "H 0.16 -4.38 2.49", "H -2.62 -2.45 2.08"], "nearest_atoms_of_the_slab": ["H 0.00 0.00 0.00", "H -2.45 -1.42 0.00", "H 0.03 -2.97 0.00", "H -2.53 -7.34 0.00", "H -2.58 -4.39 0.00", "H 2.58 -1.46 0.00", "H -5.04 -5.86 0.00", "H 0.02 -5.87 0.01", "H 2.58 -4.38 0.01", "H -5.03 -2.94 0.01", "N 0.02 0.00 -1.01", "N -2.51 -7.33 -1.01", "N -2.51 -1.46 -1.01", "N 2.57 -1.47 -1.01", "N -5.04 -5.86 -1.01", "N 0.03 -2.93 -1.01", "N -2.52 -4.40 -1.01", "H 0.03 -8.79 0.01", "N 2.57 -4.40 -1.00", "N 0.03 -5.87 -1.00", "H -2.49 1.45 0.01", "N -5.05 -2.94 -1.00"]}}, "as_the_other_functionals_relaxed_it": {"rev-vdW-DF2": {"lattice_longer_by_percent": 0.3, "distance_from_its_F_to_H_ang": 2.27}, "vdW-DF2": {"lattice_longer_by_percent": 2.7, "binding": "No atom of it is within bonding distance of the surface, and it has no ordinary hydrogen bond.", "distance_from_its_O_to_H_ang": 2.33}}, "orbital_levels_from_the_vacuum_eV": {"about": "An empty level within 1.2 eV of the vacuum is left out.", "r²SCAN+rVV10": {"free_adsorbate": {"highest_filled": -7.6, "lowest_empty": -3.84}}}, "runs_below": "They are those on the slab with its adsorbate, and any that ran out of memory. The references' had like inputs, and are left out with their warnings. The first steps were stopped after six on purpose, which the DFT code can call a failure.", "run_times": ["relaxations with a learned potential, and not DFT (123 atoms): 47 s on one shared H100.", "search for poses with the learned potential PET-MAD-S 1.6.0 and D3 (123 atoms): 1,262 s on 16 vCPUs (Intel Xeon).", "r²SCAN+rVV10 first steps from several poses in the DFT code, 3 runs (123 atoms): 860 to 1,922 s each on 8 vCPUs (AMD EPYC).", "r²SCAN+rVV10 relaxation, 4 runs (123 atoms): 702 to 3,620 s each on 8 vCPUs (AMD EPYC, Intel Xeon).", "run in the DFT code that needed more memory, 2 runs: 1,282 to 1,930 s each on 8 vCPUs (AMD EPYC, Intel Xeon).", "r²SCAN+rVV10 single point (123 atoms): 712 s on 16 vCPUs (AMD EPYC).", "r²SCAN+rVV10 single point (123 atoms): 1,144 s on 8 vCPUs (AMD EPYC).", "rev-vdW-DF2 relaxation (123 atoms): 1,013 s on 8 vCPUs (Intel Xeon).", "rev-vdW-DF2 single point (123 atoms): 208 s on 8 vCPUs (AMD EPYC).", "vdW-DF2 relaxation (123 atoms): 1,076 s on 8 vCPUs (Intel Xeon).", "vdW-DF2 single point (123 atoms): 458 s on 8 vCPUs (Intel Xeon)."]}